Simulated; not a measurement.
{"material": "amorphous SiO₂/largely crystalline HfO₂ with an oxide layer of 50% Ca and 50% Ta", "family": "dipole layers between amorphous silica and largely crystalline hafnia", "design": {"dopant": "Ta", "codopant": "Ca", "share": 50}, "added_cations_1e14_per_cm2": {"Ca": 3.63, "Ta": 3.63}, "method": "Learned potentials made this structure. NEP89 quenched the two films, and PET-MAD relaxed them, and then, with every mass set to 25 u, melted the middle of the stack at 5000 K, held it at 3200 K for 4.5 ps, cooled it to 1400 K in 9 ps and then to 100 K, and relaxed it. r²SCAN at 500 eV (PAW, Γ point, dipole correction) then relaxed it for up to 12 steps, towards 0.12 eV/Å. Atoms tagged 0 stayed where the potentials put them, and those tagged 2 moved as one body. The undoped stacks' and crystalline oxides' values were calculated beforehand in the DFT code, with the same PAW files. A threshold shift is the vacuum step of a blank, which is the same stack with a layer of HfO₂, less this stack's.", "check_against_measurements": "This method missed its check: for six elements, differences between mean shifts were 0.32 V off, where 0.25 was allowed and predicting no change gives 0.44. That supports a large change's direction, and not its size. The other quantities are unchecked. No measured shift was compared for Ca.", "limits": "There is no silicon channel, gate metal or fixed charge, and the layer was put at the interface by hand. The potentials have no explicit long-range electrostatics. PET-MAD's energies favour large dipoles more than r²SCAN's do, so it probably exaggerates differences between layers. The slab's free faces can set its gap. The melt's height is fixed by an assumed volume for each oxide, which the added thickness mostly repeats.", "note": "This is one small glass. Its step scatters from glass to glass by 0.6 to 1.2 V, depending on the layer, so only the mean of many is a prediction. A state's shares are as the DFT code divides it among the atoms, and another division would give other shares.", "zero_of_the_shifts": "The blank only adds HfO₂ to HfO₂, which should shift nothing, yet its vacuum step lies 0.26 ± 0.05 V from that of the stack with no layer, for an unknown cause. So the zero of these shifts is unsure by about that much, and those from the blank were mostly more negative than the measured ones.", "threshold_shift_of_all_cells_V": {"mean": -0.554, "standard_error": 0.076, "cells": 128, "mean_from_the_stack_with_no_layer": -0.289}, "r2SCAN": {"vacuum_step_hafnia_less_silica_eV": -0.642, "slab_gap_eV": 3.908, "highest_filled_state_shares": {"Si": 0.0, "O": 0.95, "Hf": 0.04, "Ta": 0.0, "Ca": 0.01}, "lowest_empty_state_shares": {"Si": 0.03, "O": 0.36, "Hf": 0.04, "Ta": 0.57, "Ca": 0.0}, "threshold_shift_V": -1.199, "largest_force_left_eV_per_angstrom": 0.08, "dopants": {"Ca": {"effective_coordination_number": 5.28, "oxygen_bond_angstrom": 2.351, "share_of_its_oxygens_on_Si": 0.5, "share_of_its_oxygens_on_Hf": 0.5}, "Ta": {"effective_coordination_number": 4.62, "oxygen_bond_angstrom": 1.915, "share_of_its_oxygens_on_Si": 0.39, "share_of_its_oxygens_on_Hf": 0.61}}, "Si_O_Si_bridges": 42, "oxygens_on_one_Si": 12, "O_O_bonds": 0}, "structure_from_the_learned_potentials": {"cell_angstrom": [10.5, 10.5, 29.0], "elements": "Si O O O O Si Si O O O Si O Si O O Si Si O Si Si O O O O O O O Si O O Si O O O O O O O Si O Si Si O O Si O Si O O O O Si O O O O Si O O O Si O O Si O O Si O O Si Si Si O O O O Hf O O Hf Hf O O O O O Hf O O O O O Hf O O O Hf O O O O O O Hf O O Hf Hf Hf O O O O O Hf O O Hf Hf Hf O O Hf O O Hf O O O O Hf Hf O O Hf O Hf O Hf Hf O Hf Hf O O Ta O O O Ta Ca O O Ca Ta O O Ca O O O O O Ca O Ta", "tags": "1111101001001000110101010100110100111100100110101001001000011110010110111121112112111211121211222122111121221212211111122222212121221122221222221111111111111111111111", "positions_angstrom": [[6.911, 0.889, 12.134], [6.377, 4.315, 14.562], [2.367, 6.091, 12.093], [8.695, 8.408, 9.984], [7.983, 5.114, 12.735], [1.683, 9.349, 5.75], [9.118, 7.005, 9.34], [3.358, 4.165, 8.346], [4.925, 0.256, 5.508], [6.611, 2.367, 12.806], [9.61, 0.079, 5.935], [5.833, 0.377, 7.975], [2.86, 2.048, 11.292], [0.012, 7.313, 8.627], [5.95, 8.423, 5.178], [5.747, 9.278, 8.245], [8.554, 2.151, 9.854], [4.147, 2.116, 12.249], [7.364, 8.308, 6.023], [1.979, 9.052, 15.385], [2.105, 6.207, 7.594], [0.047, 4.736, 12.219], [8.967, 1.576, 5.757], [0.366, 2.594, 15.329], [4.511, 8.769, 7.299], [5.605, 8.876, 9.778], [7.072, 8.589, 7.606], [4.584, 9.181, 5.705], [9.939, 9.955, 11.539], [1.689, 0.982, 11.663], [1.116, 0.447, 8.055], [2.583, 7.8, 14.552], [8.209, 4.13, 6.447], [3.106, 8.949, 5.027], [6.569, 5.282, 17.296], [4.807, 5.107, 12.008], [8.532, 3.606, 10.619], [5.599, 10.402, 11.928], [8.014, 2.541, 6.679], [8.266, 6.064, 8.347], [7.766, 5.163, 14.357], [0.682, 6.831, 7.222], [0.907, 7.991, 6.144], [9.515, 7.849, 12.794], [5.762, 8.876, 11.388], [1.533, 2.036, 8.04], [8.863, 8.688, 11.601], [8.243, 2.182, 8.251], [1.371, 5.144, 9.846], [2.145, 10.183, 7.062], [6.48, 2.259, 6.271], [0.438, 0.422, 10.765], [10.131, 0.107, 7.492], [10.202, 5.732, 6.566], [9.027, 4.346, 14.962], [7.892, 6.78, 5.853], [8.597, 5.654, 6.797], [3.987, 2.076, 7.08], [8.492, 9.428, 5.615], [9.246, 6.101, 10.644], [1.463, 4.859, 11.427], [3.714, 6.307, 9.871], [10.072, 1.655, 10.147], [5.31, 1.259, 6.712], [0.48, 10.253, 5.056], [3.4, 1.964, 9.762], [3.064, 2.584, 8.278], [1.205, 10.252, 9.506], [4.633, 7.78, 11.889], [2.675, 5.5, 8.913], [3.919, 6.385, 11.493], [9.023, 4.827, 11.545], [0.192, 2.303, 19.762], [2.222, 3.496, 11.62], [1.946, 9.238, 22.159], [7.974, 0.265, 13.143], [7.293, 0.414, 17.111], [3.854, 7.868, 20.153], [8.945, 9.238, 22.158], [1.69, 0.996, 19.818], [1.625, 7.274, 19.994], [3.697, 8.911, 23.972], [1.955, 9.294, 19.196], [6.448, 1.928, 15.995], [3.179, 2.524, 19.556], [1.942, 1.265, 21.958], [8.549, 8.662, 20.014], [0.955, 5.254, 20.115], [3.848, 5.17, 20.24], [5.445, 3.986, 22.158], [6.969, 7.715, 19.453], [8.946, 3.989, 22.161], [3.895, 9.22, 18.701], [2.114, 0.153, 15.071], [3.695, 1.218, 23.912], [0.194, 6.471, 23.922], [3.697, 10.35, 22.441], [6.821, 8.833, 16.422], [7.196, 6.469, 23.917], [1.947, 3.989, 22.156], [9.276, 4.596, 17.715], [1.38, 3.448, 17.418], [3.751, 0.168, 20.29], [5.124, 3.475, 16.358], [0.198, 3.66, 23.971], [6.965, 5.15, 20.215], [5.445, 7.765, 23.548], [0.195, 10.352, 22.442], [5.409, 6.507, 19.831], [7.194, 3.66, 23.973], [10.467, 10.373, 20.398], [0.195, 8.913, 23.971], [8.943, 1.266, 21.961], [3.985, 3.632, 14.506], [3.052, 6.577, 16.43], [4.823, 7.374, 17.863], [5.596, 3.124, 18.329], [2.404, 4.381, 19.028], [8.923, 1.285, 19.817], [8.945, 7.766, 23.548], [8.947, 6.517, 21.964], [3.697, 6.469, 23.92], [5.445, 2.514, 23.547], [5.443, 1.264, 21.961], [0.195, 1.219, 23.914], [5.2, 1.693, 19.783], [7.194, 8.911, 23.972], [10.26, 7.772, 19.472], [5.443, 6.512, 21.964], [8.726, 0.247, 15.835], [8.946, 2.514, 23.547], [1.945, 7.766, 23.551], [2.157, 6.494, 18.252], [7.179, 2.463, 20.181], [0.196, 5.104, 22.448], [5.446, 9.236, 22.156], [3.696, 5.103, 22.446], [7.196, 1.218, 23.918], [7.476, 3.91, 18.695], [7.196, 5.101, 22.446], [1.944, 6.517, 21.967], [1.946, 2.514, 23.543], [7.197, 10.352, 22.444], [3.695, 3.66, 23.971], [3.682, 4.794, 17.158], [1.87, 1.7, 16.221], [7.412, 10.343, 20.458], [5.412, 0.221, 18.369], [7.661, 6.631, 15.032], [10.497, 4.268, 16.373], [8.393, 1.996, 14.599], [0.39, 8.68, 15.503], [7.487, 1.194, 10.617], [0.192, 9.255, 17.695], [6.246, 7.032, 16.484], [3.627, 2.092, 16.522], [8.281, 2.047, 18.009], [8.491, 8.966, 14.595], [1.355, 0.772, 17.712], [4.862, 6.669, 15.367], [2.824, 8.766, 16.807], [1.109, 5.688, 15.784], [8.726, 9.983, 18.466], [0.691, 6.879, 13.827], [7.232, 8.474, 11.949], [5.086, 3.56, 13.086]]}, "structure_after_r2SCAN": {"cell_angstrom": [10.5, 10.5, 29.0], "elements": "Si O O O O Si Si O O O Si O Si O O Si Si O Si Si O O O O O O O Si O O Si O O O O O O O Si O Si Si O O Si O Si O O O O Si O O O O Si O O O Si O O Si O O Si O O Si Si Si O O O O Hf O O Hf Hf O O O O O Hf O O O O O Hf O O O Hf O O O O O O Hf O O Hf Hf Hf O O O O O Hf O O Hf Hf Hf O O Hf O O Hf O O O O Hf Hf O O Hf O Hf O Hf Hf O Hf Hf O O Ta O O O Ta Ca O O Ca Ta O O Ca O O O O O Ca O Ta", "tags": "1111101001001000110101010100110100111100100110101001001000011110010110111121112112111211121211222122111121221212211111122222212121221122221222221111111111111111111111", "positions_angstrom": [[6.886, 0.848, 12.123], [6.349, 4.201, 14.582], [2.332, 6.087, 12.092], [8.698, 8.402, 10.007], [7.954, 5.105, 12.759], [1.683, 9.349, 5.75], [9.117, 7.002, 9.356], [3.358, 4.165, 8.346], [4.925, 0.256, 5.508], [6.577, 2.3, 12.83], [9.61, 0.079, 5.935], [5.833, 0.377, 7.975], [2.848, 2.045, 11.286], [0.012, 7.313, 8.627], [5.95, 8.423, 5.178], [5.747, 9.278, 8.245], [8.535, 2.139, 9.862], [4.123, 2.09, 12.25], [7.364, 8.308, 6.023], [1.825, 8.897, 15.485], [2.105, 6.207, 7.594], [0.029, 4.724, 12.217], [8.967, 1.576, 5.757], [0.172, 2.423, 15.44], [4.511, 8.769, 7.299], [5.594, 8.85, 9.768], [7.072, 8.589, 7.606], [4.584, 9.181, 5.705], [9.95, 9.926, 11.543], [1.672, 0.989, 11.655], [1.116, 0.447, 8.055], [2.444, 7.652, 14.653], [8.209, 4.13, 6.447], [3.106, 8.949, 5.027], [6.409, 5.081, 17.36], [4.767, 5.09, 12.069], [8.512, 3.586, 10.638], [5.573, 10.37, 11.905], [8.014, 2.541, 6.679], [8.266, 6.064, 8.347], [7.706, 5.084, 14.384], [0.682, 6.831, 7.222], [0.907, 7.991, 6.144], [9.474, 7.835, 12.829], [5.736, 8.842, 11.382], [1.533, 2.036, 8.04], [8.837, 8.69, 11.636], [8.243, 2.182, 8.251], [1.355, 5.148, 9.83], [2.145, 10.183, 7.062], [6.48, 2.259, 6.271], [0.427, 0.408, 10.769], [10.131, 0.107, 7.492], [10.202, 5.732, 6.566], [8.977, 4.27, 14.963], [7.892, 6.78, 5.853], [8.597, 5.654, 6.797], [3.987, 2.076, 7.08], [8.492, 9.428, 5.615], [9.218, 6.08, 10.652], [1.441, 4.858, 11.413], [3.718, 6.272, 9.889], [10.05, 1.632, 10.145], [5.31, 1.259, 6.712], [0.48, 10.253, 5.056], [3.399, 1.957, 9.757], [3.064, 2.584, 8.278], [1.201, 10.251, 9.502], [4.596, 7.765, 11.892], [2.675, 5.5, 8.913], [3.892, 6.359, 11.518], [8.994, 4.814, 11.565], [0.012, 2.095, 19.867], [2.21, 3.497, 11.592], [1.758, 9.027, 22.264], [7.951, 0.178, 13.109], [7.135, 0.235, 17.185], [3.689, 7.682, 20.258], [8.757, 9.027, 22.262], [1.515, 0.803, 19.924], [1.476, 7.078, 20.103], [3.509, 8.701, 24.076], [1.795, 9.117, 19.315], [6.292, 1.789, 16.068], [3.001, 2.324, 19.645], [1.754, 1.054, 22.062], [8.383, 8.475, 20.105], [0.824, 5.06, 20.172], [3.684, 4.983, 20.336], [5.258, 3.775, 22.262], [6.824, 7.498, 19.522], [8.758, 3.779, 22.266], [3.732, 9.039, 18.806], [1.937, -0.007, 15.159], [3.507, 1.008, 24.016], [0.006, 6.26, 24.027], [3.509, 10.14, 22.546], [6.687, 8.67, 16.525], [7.008, 6.259, 24.022], [1.759, 3.778, 22.261], [9.097, 4.421, 17.761], [1.222, 3.274, 17.496], [3.594, -0.028, 20.391], [4.972, 3.308, 16.441], [0.01, 3.449, 24.075], [6.768, 4.941, 20.31], [5.257, 7.554, 23.652], [0.007, 10.142, 22.547], [5.24, 6.314, 19.945], [7.006, 3.449, 24.077], [10.28, 10.164, 20.5], [0.007, 8.702, 24.075], [8.755, 1.055, 22.065], [3.942, 3.544, 14.539], [2.911, 6.42, 16.535], [4.678, 7.204, 17.958], [5.419, 2.928, 18.418], [2.271, 4.199, 19.1], [8.745, 1.093, 19.92], [8.757, 7.555, 23.653], [8.759, 6.306, 22.068], [3.509, 6.258, 24.024], [5.257, 2.303, 23.652], [5.255, 1.054, 22.066], [0.007, 1.008, 24.018], [5.036, 1.491, 19.882], [7.006, 8.7, 24.076], [10.106, 7.59, 19.6], [5.255, 6.302, 22.068], [8.536, 0.111, 15.88], [8.758, 2.303, 23.651], [1.757, 7.556, 23.656], [2.025, 6.348, 18.35], [7.001, 2.27, 20.281], [0.008, 4.894, 22.553], [5.259, 9.025, 22.26], [3.508, 4.892, 22.551], [7.008, 1.008, 24.023], [7.291, 3.719, 18.788], [7.008, 4.891, 22.55], [1.756, 6.306, 22.071], [1.758, 2.304, 23.648], [7.009, 10.142, 22.549], [3.507, 3.45, 24.076], [3.534, 4.634, 17.26], [1.681, 1.53, 16.322], [7.229, 10.134, 20.556], [5.249, 0.036, 18.455], [7.544, 6.524, 15.104], [10.351, 4.123, 16.453], [8.249, 1.888, 14.676], [0.236, 8.51, 15.599], [7.463, 1.178, 10.608], [0.051, 9.055, 17.818], [6.111, 6.865, 16.593], [3.442, 1.967, 16.553], [8.104, 1.858, 18.11], [8.384, 8.831, 14.651], [1.196, 0.592, 17.815], [4.733, 6.511, 15.469], [2.656, 8.616, 16.911], [0.997, 5.531, 15.876], [8.561, 9.799, 18.546], [0.568, 6.742, 13.907], [7.198, 8.418, 11.933], [5.054, 3.519, 13.128]]}, "run_times": ["melt and quench of 2 cells with the learned potential PET-MAD, 64 runs (166 atoms): 2,098 to 5,606 s each on 4 vCPUs (AMD EPYC, Intel Xeon).", "r²SCAN relaxation, 128 runs (166 atoms): 123 to 838 s each on 16 vCPUs (AMD EPYC, Intel Xeon).", "HSE06 single point, 4 runs (166 atoms): 647 to 908 s each on 16 vCPUs (AMD EPYC, Intel Xeon)."]}